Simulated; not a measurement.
{"formula": "ZnAl2GeN4", "space_group": "I-42m", "property": "spin–orbit splittings at the band edges", "method": {"name": "r²SCAN with spin–orbit coupling", "program": "dft", "known_error": "In our tests on 11 semiconductors with no atom heavier than tellurium, r²SCAN's split-off energies were typically 5% under the measured ones (in Carrier and Wei, arXiv:cond-mat/0403409), while its gaps are usually too narrow, and its spin splittings have had only one test against measurement (Sakano et al., arXiv:1205.3005)."}, "notes": ["The bands, and so the gap, were made self-consistent with spin–orbit coupling, with no atom moved.", "The remaining notes are on the crystal's structure and ground state.", "The gap in r²SCAN is typically 20 to 30% too narrow, by our tests."], "values": {"r²SCAN_gap_without_the_coupling_eV": 3.37, "r²SCAN_gap_with_the_coupling_eV": 3.37, "valence_top_at": "Γ", "conduction_bottom_at": "Γ", "valence_spin_splitting_meV": 0, "valence_spin_splitting_coefficient_α_eV_Å": "under 0.05", "conduction_spin_splitting_meV": 0, "conduction_spin_splitting_coefficient_α_eV_Å": "under 0.05"}, "structure": {"cell": {"a": 4.461, "c": 8.725}, "sites": [["Zn", "2a", 0, 0, 0], ["Al", "4d", 0, 0.5, 0.25], ["Ge", "2b", 0, 0, 0.5], ["N", "8i", 0.2334, 0.2334, 0.3693]], "relaxed_in": "r²SCAN", "starting_structure": "a calculated one from the Alexandria database"}, "ground_state": {"method": "r²SCAN", "program": "dft", "energy_above_hull_meV_per_atom": 9, "magnetic_order": "none"}, "notes_on_the_results": {"notes": ["Without the coupling, the valence edge at Γ has three levels within 228 meV. With it, the second pair of levels there lies 3.1 meV lower than the first, and the third 230 meV lower. The closest fit to one threefold level has a split-off energy of 4.7 meV. That doesn't count as a value, since unrelated levels can fit so small an energy by chance.", "Without the coupling, the conduction edge isn't a threefold level that lies clear of the other bands, so it gets no split-off energy.", "Spins at the valence edge: the band's two branches lie within 1 meV of each other. Near Γ they have no splitting that is linear in k, or one with a coefficient under 0.05 eV Å.", "Spins at the conduction edge: the band's two branches lie within 1 meV of each other. Near Γ they have no splitting that is linear in k, or one with a coefficient under 0.05 eV Å."]}, "run_times": {"this_property": ["r²SCAN+SOC single point with band energies (8 atoms, 5×5×5 k-mesh, with a search for the band edges): 10 s on 16 vCPUs (AMD EPYC)."]}}